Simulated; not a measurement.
{"formula": "La7BCl12", "space_group": "R-3", "property": "magnetic ground state among collinear orders", "method": {"name": "r²SCAN+rVV10", "program": "dft", "known_error": "On oxides and halides that come out as metals without a U in our tests, it told rightly whether a magnet has a net moment or is an antiferromagnet in 25 of 44, and gave moments to 32 of 38 that have no magnetic order. Its competing phases and elements may have used any of our builds. Put on one zero, their energies agreed within 0.13 meV per atom in nine of ten, but about one magnetic run in fifty ended in another state."}, "notes": ["The moments are spins alone, and a site's is that within a sphere whose radius is about 0.4 of its atom's shortest bond.", "A label such as La1 counts that element's sites, in the structure's order.", "The polarisation is averaged over about 0.1 eV.", "Without a U, r²SCAN+rVV10 can turn an insulating oxide or halide with moments into a metal.", "r²SCAN+rVV10 can give a metal moments that are too large, or that the real one lacks, and can choose the wrong order."], "caution": "Some of these results are doubtful; see the notes after them.", "values": {"magnetic_order": "ferromagnetic", "kind_of_order_is_decided_in_this_method": true, "net_moment_μB_per_formula_unit": 2.0, "magnetisation_T": 0.038, "site_moments_μB": {"La1": 0.1, "La2": 0.08, "B": -0.08}, "spin_polarisation_at_fermi_level_percent": 63, "list_of_orders": [{"order": "parallel spins", "energy_meV_per_magnetic_atom": 0}, {"order": "no moments", "energy_meV_per_magnetic_atom": 10.0}]}, "structure": {"cell": {"a": 14.642, "c": 9.816}, "sites": [["La", "3a", 0, 0, 0], ["La", "18f", 0.0407, 0.1662, 0.3375], ["B", "3b", 0, 0, 0.5], ["Cl", "18f", 0.0265, 0.584, 0.1636], ["Cl", "18f", 0.046, 0.1853, 0.8455]], "relaxed_in": "r²SCAN+rVV10", "starting_structure": "a calculated one from the Alexandria database"}, "ground_state": {"method": "r²SCAN+rVV10", "program": "dft", "energy_above_hull_meV_per_atom": 64}, "notes_on_the_results": {"notes": ["By their coarse meshes of k-points, the list's energies can be several meV off.", "The pairs that Cl bridges at over 140° are La–Cl–La at 5.84 Å (178°).", "This is the lowest state found from seven collinear starts. The list's distances and energies, per La, are from rougher runs with fewer k-points, on the structure relaxed from parallel spins. With the two compared states relaxed and with the full k-points, the best other state lies 6.0 meV per La higher. Most of the moment lies outside the spheres of the atoms that count as magnetic, so these energies aren't couplings between those atoms' spins.", "The minority spin has a gap of 0.10 eV, with the Fermi level within 0.05 eV of its lower edge."]}}